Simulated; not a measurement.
{"formula": "BaSrCuO3", "space_group": "C2/m", "property": "Bader charges", "method": {"name": "r²SCAN+U (U = 3 eV on Cu), with Bader's analysis of the density", "program": "our DFT code", "known_error": "In our tests on over 100 crystals, our DFT code's and VASP's mean charges of an element differed by 0.01 e in the median, and by about 0.3 e at most, in perchlorates, where our DFT code's match a calculation with all the electrons."}, "notes": ["Sites are numbered by element in the order of the structure's list, and are given only where an element's atoms differ by 0.05 e or more.", "A Bader charge is not an oxidation state: in a salt it's usually smaller, and in an alloy it also counts how the atoms share the space.", "Our own script averages the atoms' charges, and gives any maximum of the density on a bond between two like atoms of a non-metal or metalloid to those atoms.", "The remaining notes are on the crystal's structure and ground state.", "In our tests on ten oxides and oxychlorides of divalent Cu, the gap in r²SCAN with a U missed measured ones by 0.4 eV on average, and was from 1.0 too narrow to 0.4 too wide.", "r²SCAN+U can choose the wrong magnetic order, or give one to a crystal that really has none."], "values": {"mean_charges_e": {"Ba": 1.5, "Sr": 1.57, "Cu": 0.94, "O": -1.33}, "charges_of_unlike_sites_e": {"O1": -1.28, "O2": -1.37, "O3": -1.35}, "mean_basin_volumes_Å3": {"Ba": 23.2, "Sr": 16.4, "Cu": 12.4, "O": 14.1}}, "structure": {"cell": {"a": 13.382, "b": 3.998, "c": 7.332, "beta": 105.71}, "sites": [["Ba", "4i", 0.1455, 0, 0.0753], ["Sr", "4i", 0.1472, 0, 0.5709], ["Cu", "4i", 0.4992, 0, 0.7307], ["O", "4i", 0.0002, 0, 0.2688], ["O", "4i", 0.3468, 0, 0.6606], ["O", "4i", 0.3494, 0, 0.1898]], "relaxed_in": "r²SCAN+U (U = 3 eV on Cu)", "starting_structure": "a calculated one from the Alexandria database"}, "ground_state": {"method": "r²SCAN+U", "program": "our DFT code", "energy_above_hull_meV_per_atom": 7, "magnetic_order": "antiferromagnetic"}, "run_times": {"this_property": ["Our DFT code, r²SCAN+U single point with Bader charges (24 atoms, 120 k-points, spin-polarised): 88 s on 16 vCPUs (AMD EPYC)."]}}